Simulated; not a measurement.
{"formula": "TiMnPtAl", "space_group": "F-43m", "property": "lattice thermal conductivity", "of": {"temperature_K": 300}, "method": {"name": "the phonons' Boltzmann equation with three-phonon, four-phonon and isotope scattering, and wave-like tunnelling between branches, on forces from r²SCAN", "program": "The DFT code, phono3py 4.13 and FourPhonon 1.3, with our own scripts for the force constants", "known_error": "In our test of r²SCAN near 300 K on 44 crystals that are bonded in three dimensions, it lay typically 13% above single crystals' measured values and 50% above polycrystals', and one in ten was off by a factor of 2."}, "notes": ["The conductivity is a mean over directions, for the perfect lattice as it is at 0 K, whether or not that survives to this temperature.", "The force constants were fitted to the forces in 84 randomly displaced supercells, with Born charges found by perturbation theory with r²SCAN.", "The strongest bonds set the cubic forces' share, which says little of a loosely held atom.", "The carriers' medians are weighted by the heat that each mode carries, and that of the free path needn't be the product of the other two. These medians follow whichever modes still carry the heat, so more scattering can raise them.", "Branches are counted from the lowest at each wavevector.", "The phonons' mesh has 3,375 wavevectors, and a listed mode's share of the heat is that of all its equivalent wavevectors together. The modes nearest Γ also stand for the longer waves that the mesh misses, so their shares, and those of the lowest frequencies, depend on the mesh.", "The grains' walls are taken to scatter every phonon.", "The crystal is taken as perfectly ordered, and any mixing of its elements on one kind of site, as in a solid solution, would usually lower the conductivity, and greatly if their masses differ widely.", "Wavevectors q are in the reciprocal axes of the conventional cell.", "The values leave out spin–orbit coupling.", "The remaining notes are on the crystal's structure and ground state.", "In an intermetallic compound, boride, carbide or silicide of a transition metal, the gap in r²SCAN can be too wide as well as too narrow."], "values": {"conductivity_W_per_m_K": 18, "isotopically_pure_conductivity_W_per_m_K": 18, "conductivity_in_100_nm_grains_W_per_m_K": 9.5, "frequency_below_which_heat_is_carried_in_100_nm_grains_cm-1": {"50%": 99, "90%": 287}, "percent_of_heat_by_the_lowest_three_branches_in_100_nm_grains": 75, "lattice_thermal_diffusivity_mm2_per_s": 6.6, "isochoric_heat_capacity_MJ_per_m3_K": 2.71, "heat_carriers": {"median_free_path_nm": 90, "median_speed_km_per_s": 3.1, "median_lifetime_ps": 23, "percent_of_heat_capacity_that_carries_half_the_heat": 1.2}, "frequency_below_which_heat_is_carried_cm-1": {"50%": 75, "90%": 255}, "percent_of_heat_by_frequency_cm-1": {"0 to 50": 27, "50 to 100": 41, "100 to 150": 17, "150 to 200": 0, "200 to 250": 4, "250 to 300": 7, "over 300": 3}, "percent_of_heat_by_branch": {"1": 27, "2": 26, "3": 33, "4": 0, "5": 1, "6": 2, "7 to 12": 11}, "modes_that_carry_the_most_heat": [{"branch": 3, "at": "q = (1/15, 1/15, 1/15)", "equivalent_wavevectors": 8, "frequency_cm-1": 39, "speed_km_per_s": 5.9, "lifetime_ps": 110, "percent_of_heat": 7.0}, {"branch": 3, "at": "q = (1/5, 1/15, 1/15)", "equivalent_wavevectors": 24, "frequency_cm-1": 71, "speed_km_per_s": 5.2, "lifetime_ps": 38, "percent_of_heat": 4.1}, {"branch": 3, "at": "q = (2/15, 0, 0)", "equivalent_wavevectors": 6, "frequency_cm-1": 43, "speed_km_per_s": 5.7, "lifetime_ps": 90, "percent_of_heat": 3.8}, {"branch": 3, "at": "q = (2/15, 2/15, 0)", "equivalent_wavevectors": 12, "frequency_cm-1": 62, "speed_km_per_s": 5.5, "lifetime_ps": 48, "percent_of_heat": 3.1}, {"branch": 1, "at": "q = (1/5, 1/15, 1/15)", "equivalent_wavevectors": 24, "frequency_cm-1": 42, "speed_km_per_s": 3.3, "lifetime_ps": 56, "percent_of_heat": 2.4}, {"branch": 2, "at": "q = (1/5, 1/15, 1/15)", "equivalent_wavevectors": 24, "frequency_cm-1": 43, "speed_km_per_s": 3.4, "lifetime_ps": 48, "percent_of_heat": 2.2}, {"branch": 1, "at": "q = (1/15, 1/15, 1/15)", "equivalent_wavevectors": 8, "frequency_cm-1": 22, "speed_km_per_s": 3.4, "lifetime_ps": 100, "percent_of_heat": 2.2}, {"branch": 2, "at": "q = (1/15, 1/15, 1/15)", "equivalent_wavevectors": 8, "frequency_cm-1": 22, "speed_km_per_s": 3.4, "lifetime_ps": 100, "percent_of_heat": 2.2}], "heat_capacity_weighted_anharmonic_linewidth_percent_of_frequency": 0.43, "cubic_forces_at_classical_thermal_displacements_percent_of_harmonic": 10, "four_phonon_percent_of_heat_carrying_phonons_scattering": 2, "tunnelling_percent_of_conductivity": 0}, "structure": {"cell": {"a": 6.014}, "sites": [["Ti", "4a", 0, 0, 0], ["Mn", "4c", 0.25, 0.25, 0.25], ["Pt", "4d", 0.75, 0.75, 0.75], ["Al", "4b", 0.5, 0.5, 0.5]], "relaxed_in": "r²SCAN", "starting_structure": "a calculated one from the Open Quantum Materials Database"}, "ground_state": {"method": "r²SCAN", "program": "dft", "energy_above_hull_meV_per_atom": 44, "magnetic_order": "none"}, "notes_on_the_results": {"notes": ["The conductivity would be 2% higher without four-phonon scattering, and 2% lower in the relaxation-time approximation.", "Our own correction for the longest sound waves, which phono3py's mesh samples poorly, gives 10% of the conductivity.", "By the fitted force constants, the lowest optical mode at Γ is 223 cm⁻¹, with 39% of its kinetic energy on Pt, 36% on Mn and 18% on Ti; and the lowest mode of the waves that double the cell, at L, is 111 cm⁻¹, moving the atoms mostly across the wavevector, with 89% of its kinetic energy on Pt. A mode can be low because its atoms are heavy, so these shares needn't show which atom is held most loosely.", "A separate calculation of its harmonic spectrum, by frozen waves, found no imaginary mode at its own wavevectors."]}, "run_times": {"this_property": ["Drawing of randomly displaced supercells: 1 s on 4 vCPUs (AMD EPYC).", "r²SCAN single point, 84 runs: from 10 s (16 atoms, 24 k-points) to 38 s (32 atoms, 18 k-points) on 4 vCPUs (AMD EPYC), summing to 31 min.", "r²SCAN single point, 4 runs (32 atoms): from 15 s (36 k-points) to 17 s (32 k-points) on 16 vCPUs (AMD EPYC), summing to 64 s.", "r²SCAN DFPT permittivity and Born charges with their ground state (4 atoms, 9×9×9 k-mesh, further k-points of its own for the field's response): 17 s on 4 vCPUs (AMD EPYC).", "phono3py and FourPhonon, phonon Boltzmann transport with three-phonon scattering and randomly sampled four-phonon processes, after a fit of force constants to given forces (4 atoms, 3,375 three-phonon q-points): 93 s on 16 vCPUs (AMD EPYC).", "Together these used 2.8 vCPU-hours."]}}